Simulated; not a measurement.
{"formula": "Gd3Si2O6Cl5", "space_group": "C2/m", "property": "magnetic ground state among collinear orders", "method": {"name": "r²SCAN", "program": "dft", "known_error": "On compounds whose moments are Gd's in our tests, it told rightly whether a magnet has a net moment or is an antiferromagnet in 74 of 88, and gave a net moment to 14 of the 68 antiferromagnets. Its competing phases and elements may have used one too. Put on one zero, their energies agreed within 0.13 meV per atom in nine of ten, but about one magnetic run in fifty ended in another state."}, "notes": ["The moments are spins alone, and a site's is that within a sphere whose radius is about 0.4 of its atom's shortest bond.", "A label such as Gd1 counts that element's sites, in the structure's order.", "The gap in r²SCAN is typically 20 to 30% too narrow, by our tests."], "caution": "Some of these results are doubtful; see the notes after them.", "structure": {"cell": {"a": 10.616, "b": 10.496, "c": 11.79, "beta": 103.16}, "sites": [["Gd", "4e", 0.25, 0.25, 0], ["Gd", "8j", 0.1667, 0.2484, 0.669], ["Si", "8j", 0.0361, 0.1447, 0.1429], ["O", "4g", 0, 0.1434, 0], ["O", "4i", 0.0473, 0, 0.1905], ["O", "8j", 0.0865, 0.2173, 0.8281], ["O", "8j", 0.1738, 0.2163, 0.1719], ["Cl", "4i", 0.2268, 0, 0.6678], ["Cl", "4i", 0.3142, 0, 0.0034], ["Cl", "4i", 0.3799, 0, 0.3576], ["Cl", "8j", 0.1058, 0.2159, 0.4202]], "relaxed_in": "r²SCAN", "starting_structure": "a calculated one from the Materials Project"}, "values": {"magnetic_order": "antiferromagnetic", "kind_of_order_is_decided_in_this_method": false, "net_moment_μB_per_formula_unit": 0.0, "site_moments_μB": {"Gd1": [6.89, -6.89], "Gd2": [6.86, -6.86]}, "list_of_orders": [{"order": "spins opposed in all of the Gd1–Gd2 pairs at 3.80 Å, none of the Gd2–Gd2 pairs at 4.69 Å, none at 4.71 Å, all at 5.21 Å, all of the Gd1–Gd1 pairs at 5.25 Å and all of the Gd2–Gd2 pairs at 5.28 Å", "energy_meV_per_magnetic_atom": -0.7}, {"order": "spins opposed in all of the Gd1–Gd2 pairs at 3.80 Å, none of the Gd2–Gd2 pairs at 4.69 Å, all at 4.71 Å, all at 5.21 Å, all of the Gd1–Gd1 pairs at 5.25 Å and all of the Gd2–Gd2 pairs at 5.28 Å", "energy_meV_per_magnetic_atom": -0.7}, {"order": "the ground state's order (spins opposed in all of the Gd1–Gd2 pairs at 3.80 Å, all of the Gd2–Gd2 pairs at 4.69 Å, none at 4.71 Å, all at 5.21 Å, all of the Gd1–Gd1 pairs at 5.25 Å and all of the Gd2–Gd2 pairs at 5.28 Å)", "energy_meV_per_magnetic_atom": -0.7}, {"order": "parallel spins", "energy_meV_per_magnetic_atom": 0}]}, "ground_state": {"method": "r²SCAN", "program": "dft", "energy_above_hull_meV_per_atom": 2}, "notes_on_the_results": {"notes": ["By their coarse meshes of k-points, the list's energies can be several meV off.", "The lowest orders that were compared lie within 1 meV per magnetic atom of each other, so in this method the crystal would order only below about 10 K, if at all, unless other pairs of spins couple more strongly.", "The magnetic order is undecided, since the lowest states are too close to rank with confidence. One of them has a net moment of 7.0 μB per formula unit, and the values are for another. Spins are opposed in all of the Gd1–Gd2 pairs at 3.80 Å and in all of the Gd2–Gd2 pairs at 4.69 Å. The pairs that Cl bridges at over 140° are Gd–Cl–Gd at 5.21 to 5.28 Å (151 to 158°), all opposed.", "This is the lowest state found from 26 collinear starts. The list's distances and energies, per Gd, are from rougher runs with fewer k-points, on the structure relaxed from parallel spins. With the full k-points, and relaxed only where that promised a gain, this state lies 0.6 meV per Gd below parallel spins. Relaxing this order promised next to no gain, so its structure is the one to which the parallel start relaxed. In the rougher runs, an opposed order at −0.7 meV per Gd has a gap in r²SCAN that is 0.07 eV wider than parallel spins'. The list leaves out further states, from −0.5 up."]}}